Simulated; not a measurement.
{"formula": "KCuZrS3", "space_group": "Cmcm", "property": "point defect", "of": {"defect": "Al on Zr's site"}, "method": {"name": "HSE06 supercell at one k-point, with the atoms held where r²SCAN left them after a search in PBEsol, and corrected for its size", "program": "VASP 6.6.1, with our DFT code for the band gap and the permittivities, and pydefect 0.10.1 for the correction"}, "notes": ["Charges from +1 to −1 were calculated, in a supercell of 60 atoms whose images lie 9.8 Å apart. There, at one mean-value k-point, away from Γ, VASP relaxed eight defect structures with PBEsol, and then, with r²SCAN, the best at each charge that the defect held. A relaxation stops, often at its first step in the second functional, once it is predicted to gain under 4 meV more in the first or 8 meV in the second, and that gain is counted. One that runs out of steps may have up to 50 meV left. The size correction (after Kumagai and Oba) uses a static permittivity of 7 to 56 by axis.", "Only the nearest neighbours are listed, so longer bonds may be left out.", "The remaining notes are on the crystal's structure and ground state.", "r²SCAN puts Cu's and Ag's filled d levels too high, so such a compound's gap is typically 0.6 to 1.1 eV too narrow, and can close."], "caution": "Some of these results are doubtful; see the notes after them.", "values": {"host_band_gap_eV": 1.49, "stable_charges": [0, -1], "transition_levels": [{"charges": "0/-1", "above_valence_band_eV": null, "below_conduction_band_eV": null}]}, "structure": {"cell": {"a": 3.753, "b": 14.108, "c": 9.807}, "sites": [["K", "4c", 0, 0.2557, 0.25], ["Cu", "4c", 0, 0.5342, 0.25], ["Zr", "4a", 0, 0, 0], ["S", "4c", 0, 0.9368, 0.25], ["S", "8f", 0, 0.379, 0.5544]], "relaxed_in": "r²SCAN", "starting_structure": "a calculated one from the Materials Project"}, "ground_state": {"method": "r²SCAN", "program": "our DFT code", "energy_above_hull_meV_per_atom": 0, "magnetic_order": "none"}, "notes_on_the_results": {"notes": ["VASP then ran HSE06 on two of the defect's structures and on the perfect cell, with the atoms held. Those are the states that were stable in r²SCAN or might become so, and the hybrid hasn't tested any other charge. The valence-band top is the perfect cell's highest level, moved by r²SCAN's step from its k-point to the true top, and the gap of 1.5 eV is HSE06's by our DFT code.", "A carrier is widely spread in the hybrid. In so small a cell its exchange with itself and the size correction then make its level too deep, so that isn't settled. In our tests such acceptors came out 0.15 to 0.35 eV deeper than measured.", "As the Fermi level rises through the gap, the defect's charge goes from 0 to −1. (0/−1) isn't settled, and came out 0.15 eV above the valence-band top and 1.33 eV below the conduction-band bottom. No positive state was found to be stable in the gap.", "Counting from the valence-band top, the study from r²SCAN's energies, in the same gap, has (0/−1) shallow, about 0.012 eV from the valence-band top by a hydrogen-like model.", "At a charge of −1, it has 6 S at 2.46 to 2.55 Å and 4 Cu at 3.23 Å, where Zr had 6 S at 2.60 Å and 4 Cu at 3.13 Å. At a charge of 0, with one unpaired electron, it has 6 S at 2.46 to 2.54 Å and 4 Cu at 3.22 Å, where Zr had 6 S at 2.60 Å and 4 Cu at 3.13 Å.", "At a charge of 0 a carrier has a wide orbital, which in so small a cell gains up to 0.10 eV too much by exchange with itself, so it may be bound that much less."], "on_the_method": {"known_error": "Only two deep acceptors' levels were checked, which were 0.06 and 0.13 eV deeper than measured."}}, "run_times": {"this_property": ["Our DFT code, r²SCAN single point (12 atoms, 48 k-points): 14 s on 4 vCPUs (Intel Xeon Platinum 8375C).", "Our DFT code, HSE06 single point with band energies (12 atoms, 81 k-points, bands at 2 k-points): 2.0 min on 16 vCPUs (Intel Xeon).", "Our DFT code, r²SCAN single point with band energies (12 atoms, 80 k-points, bands at 4 k-points): 18 s on 4 vCPUs (Intel Xeon).", "Our DFT code, r²SCAN DFPT Γ-point phonons, permittivity and Born charges with their ground state (12 atoms, 120 k-points, 675-point k-mesh for the density and further k-points of its own for the field's response): 2.8 min on 16 vCPUs (AMD EPYC).", "pydefect, finite-size charge corrections, 11 runs: 2 to 6 s each on 4 vCPUs, summing to 33 s.", "Its runs, timed or not, include those on the perfect crystal, and the semilocal search for the defect's structures."]}}